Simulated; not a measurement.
{"formula": "YF3", "space_group": "Pnma", "property": "point defect", "of": {"defect": "Ca on Y's site"}, "method": {"name": "r²SCAN supercell at one k-point, searched from several starting structures in PBEsol, relaxed in VASP, given its energies by single points in our DFT code, corrected for its size, and set against HSE06's band edges, with VASP's changes of energy in a larger supercell of 192 atoms", "program": "VASP 6.6.1 for the supercells' structures, with our DFT code for their energies, our DFT code for the band edges and the permittivity, and pydefect 0.10.1 for the correction", "known_error": "Twenty-four acceptors' levels were 0.26 eV from measured ones on average, and mostly too deep, and localised holes were up to 0.8 eV too deep; formation energies were 0.5 eV off for Schottky and Frenkel pairs, nearly all in halides, and a like calculation of neutral oxygen vacancies was 0.8 eV off; those tests had no larger supercell, with which 21 acceptors' error fell from 0.22 to 0.16 eV. All those tests but the oxygen vacancies' had VASP's energies for the supercells, and not our DFT code's. The cells weren't relaxed again in our DFT code, which would usually change the energies only slightly. A capture's relaxation and emission peak are more sensitive to that."}, "notes": ["Charges from +1 to −1 were calculated, in a supercell of 96 atoms whose images lie 10.3 Å apart. There, at one mean-value k-point, away from Γ, VASP relaxed 22 defect structures with PBEsol, and then, with r²SCAN, the best at each charge that the defect held. A relaxation stops, often at its first step in the second functional, once it is predicted to gain under 4 meV more in the first or 8 meV in the second, and that gain is counted. One that runs out of steps may have up to 50 meV left. The size correction (after Kumagai and Oba) uses a static permittivity of 9.2 to 14.1 by axis.", "The remaining notes are on the crystal's structure and ground state.", "The gap of a halide in r²SCAN is typically 25 to 35% too narrow, by our tests."], "caution": "Some of these results are doubtful; see the notes after them.", "structure": {"cell": {"a": 6.378, "b": 6.862, "c": 4.375}, "sites": [["Y", "4c", 0.1311, 0.25, 0.0621], ["F", "4c", 0.4775, 0.25, 0.912], ["F", "8d", 0.1653, 0.5632, 0.8798]], "relaxed_in": "r²SCAN", "starting_structure": "a measured one from the Crystallography Open Database"}, "values": {"host_band_gap_eV": 10.26, "stable_charges": [0, -1], "further_charges_may_be_stable": true, "transition_levels": [{"charges": "0/-1", "above_valence_band_eV": 2.18, "below_conduction_band_eV": 8.08, "kind": "hole localised at the defect"}], "formation_energy_with_fermi_level_at_valence_band_top_eV": {"0": 1.09, "-1": 3.27}, "formation_energy_with_fermi_level_in_mid_gap_eV": -1.86, "growth_for_these_energies": {"favours_the_defect": "most", "chemical_potentials_from_elements_at_0_K_eV": {"Ca": -10.55, "Y": -14.67}, "in_equilibrium_with": ["F₂ gas at 1000 K and 1 bar", "solid CaF₂ from the Materials Project"]}, "unpaired_electrons": {"0": 1, "-1": 0}, "capture_of_a_carrier": {"charge_before": 0, "captures": "electron", "zero_phonon_line_eV": 8.08, "relaxation_energy_eV": 2.67, "mean_phonon_energy_meV": 54, "huang_rhys_factor": 49.1, "classical_barrier_to_nonradiative_capture_eV": 2.75, "emission_peak_if_radiative_eV": 5.41, "emission_width_at_300_K_eV": 1.01}}, "ground_state": {"method": "r²SCAN", "program": "our DFT code", "energy_above_hull_meV_per_atom": 0, "magnetic_order": "none"}, "notes_on_the_results": {"notes": ["Aligned by the mean electrostatic potential, HSE06's valence-band top lies 1.10 eV below r²SCAN's, and its conduction-band bottom 0.48 eV above r²SCAN's, whose gap is 8.68 eV with the supercell's settings. Unless it is said below, a deep level stays put while those edges move, so its depth changes by that edge's shift.", "The formation energies and levels are from single points in our DFT code with r²SCAN, at the same k-point, on the structures that VASP relaxed: the perfect cell's and the defect's at charges of +1, 0 and −1, and also as the trapped hole distorts it. The elements' energies are our DFT code's too, as the chemical potentials are. The structures, the spins, the orbitals that decide which states count, the changes in the larger supercell and the relaxation that follows a capture are VASP's. So are r²SCAN's own gap and band edges above, and the energy by which the perfect crystal traps a carrier, which therefore compares only roughly with the energies here.", "With r²SCAN, VASP also relaxed the states that are stable or nearly so in a larger supercell, of 192 atoms whose images lie 13.7 Å apart, and corrected them likewise. That changed their energies by +0.03 eV at 0 with the hole trapped and +0.02 eV at −1. The results include those changes, while the structures, the relaxation that follows a capture and any other state's energy are the first cell's. Counting from the valence-band top, the first cell alone gave (0/−1) at 2.18 eV.", "At the level (0/−1) the hole is localised on a pair of F that were 2.64 Å apart. Its energy is taken from the orbital that it empties, in the distorted cell with that orbital filled, since r²SCAN would spread it out, and moves with the valence-band top from r²SCAN to HSE06. It isn't known whether the defect can turn positive, since no starting structure put a second hole into the first one's distortion.", "At a charge of −1, it has 9 F at 2.35 to 2.67 Å, where Y had 9 F at 2.29 to 2.50 Å. At a charge of 0 the defect has the localised hole. It is shared by two F, which close from 2.64 to 1.97 Å and hold 52% and 41% of its orbital.", "At a charge of 0 the defect can capture an electron from the conduction-band bottom, which frees 8.08 eV. The atoms then move, by 3.8 amu^½ Å in mass-weighted distance, and give 2.67 eV to phonons, so the emission peaks at 5.41 eV. Of that relaxation, 0.55 eV is the correction for the cell's size, mostly for the ions' polarisation beyond it. The motion and its forces are only those within the cell. By the forces that set off that motion, the phonons' mean energy is 54 meV, and so the Huang–Rhys factor is 49. That makes the band 0.90 eV wide at half its height in the cold, and 1.01 eV at 300 K. The two states' parabolas cross 2.7 eV up, which is the classical barrier to capture without light. Any error in HSE06's gap passes into these energies. Stiff modes rule the phonons' mean energy, so the Huang–Rhys factor is a lower bound. The electron is taken from its band's edge, though by this method it first traps itself in this crystal, by 1.32 eV, which would lower the zero-phonon line by as much. In our tests in GaN, this method's emission peaks were 0.15 to 0.9 eV too low.", "At a charge of +1 at least one starting structure didn't settle, or rearranged the whole cell, and is left out.", "By this method a hole also traps itself in the perfect crystal, by 1.57 eV, so no more than the rest of its depth binds it to the defect.", "F₂ is taken as no richer than at 1000 K and 1 bar, and all else is at 0 K. With the Fermi level less than 6.99 eV below the conduction-band bottom its energy is below zero, so it would form until it had pushed the Fermi level back.", "Only the nearest neighbours are listed, so longer bonds may be left out. HSE06 often makes so wide a gap too narrow, by a few tenths of an eV or, in the widest, by over 2 eV, so levels may lie further from one edge or both than is given, and one just inside the true gap may be missed. The edges' error also passes into the formation energies of charged states, and of those with a shallow or localised carrier."]}, "run_times": {"this_property": ["Our DFT code, r²SCAN single point, 6 runs: from 8 s (96 atoms, 1 k-point) to 1.9 min (96 atoms, 1 k-point, spin-polarised) on 4 vCPUs (Intel Xeon), summing to 5.5 min.", "Our DFT code, HSE06 single point with band energies (16 atoms, 45 k-points, bands at 8 k-points): 62 s on 16 vCPUs (AMD EPYC).", "Our DFT code, r²SCAN single point with band energies, 2 runs (16 atoms, 108 k-points): 7 s (bands at 4 k-points) and 26 s (bands at 16 k-points) on 4 vCPUs.", "Our DFT code, r²SCAN DFPT Γ-point phonons, permittivity and Born charges with their ground state (16 atoms, 48 k-points, further k-points of its own for the field's response): 24 s on 16 vCPUs (AMD EPYC).", "pydefect, finite-size charge corrections, 31 runs: 2 to 5 s each on 4 vCPUs, summing to 85 s.", "Its runs, timed or not, include those on the perfect crystal, and any on an element, but not those behind its hull of competing phases."]}}